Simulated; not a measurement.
{"formula": "CdGa2SnAs4", "space_group": "I-42m", "property": "Pockels effect", "method": {"name": "r²SCAN perturbation theory for χ⁽²⁾, the Raman tensors and the Born charges, and r²SCAN+rVV10 finite displacements for the vibrations at Γ, in a clamped cell at 0 K and at low optical frequency", "program": "The DFT code, with our own scripts for combining those by Veithen, Gonze and Ghosez's formula", "known_error": "The error of these figures isn't known, since our tests against measurement counted no such run."}, "notes": ["If spin–orbit coupling, which this response leaves out, makes the real gap narrower than r²SCAN's is without it, the electrons' response is probably larger, and if it closes or inverts the gap these values don't hold.", "The remaining notes are on the crystal's structure and ground state.", "The ground state's two gaps alone don't show whether spin–orbit coupling has inverted the bands.", "With spin–orbit coupling a gap in r²SCAN+rVV10 is usually too narrow, unless the bands are inverted, so it needn't be nearer the real one than the gap without."], "caution": "Some of these results are doubtful; see the notes after them.", "structure": {"cell": {"a": 5.852, "c": 11.732}, "sites": [["Cd", "2a", 0, 0, 0], ["Ga", "4d", 0, 0.5, 0.25], ["Sn", "2b", 0, 0, 0.5], ["As", "8i", 0.2502, 0.2502, 0.1346]], "relaxed_in": "r²SCAN+rVV10", "starting_structure": "a calculated one from the Alexandria database"}, "values": {"largest_r_pm_per_V": null, "largest_n3r_pm_per_V": null, "largest_n3r_over_the_permittivity_along_the_field_pm_per_V": null}, "ground_state": {"method": "r²SCAN+rVV10", "program": "dft", "energy_above_hull_meV_per_atom": 24, "magnetic_order": "none"}, "notes_on_the_results": {"notes": ["This run failed a check, so its figures are only in these notes, as calculated, and aren't given as values. In r²SCAN+rVV10 the gap is only 0.27 eV, under our limit of 0.3 eV, below which a response of third order may be far off. In r²SCAN+rVV10 the least direct gap is only 0.27 eV, under our limit of 0.7 eV, below which a response of third order depends strongly on the gap, and may not be converged. In r²SCAN+rVV10 the least direct gap is only 0.27 eV, under our limit of 0.3 eV, below which the response to a field may not be converged.", "The electrons' response keeps r²SCAN's own gap, which is about 0.3 eV on its k-mesh, though a mesh can miss the band edges. The cell is clamped, as above its acoustic resonances, so the part that a piezoelectric strain adds is left out.", "r in pm/V, with its electrons' and its ions' parts in brackets, and x, y and z along a, b and c: r₄₁ = −4.19 (−5.90, +1.70), r₆₃ = −3.38 (−5.84, +2.45), and symmetry gives the rest.", "The largest coefficient for any polarisation of the light and direction of the field is 4.58 pm/V, for light polarised at θ = 51° from z and φ = 45° from x, and a field at θ = 64° from z and φ = 45° from x. The clamped permittivity along that field is 16.0.", "Of that coefficient, taken as positive, the electrons give +6.73 pm/V and the ions −2.15. The ions' largest parts come from the vibrations at 244 cm⁻¹ (−1.22 pm/V, with its kinetic energy 51% on As and 46% on Ga), 248 cm⁻¹ (−0.36 pm/V, with 58% on As, 27% on Ga and 15% on Sn) and 222 cm⁻¹ (−0.26 pm/V, with 57% on As, 20% on Ga and 14% on Sn).", "The electrons' refractive index n at low frequency is 3.698 for light polarised across c and 3.679 along it. A field E changes the refractive index n by −n³rE/2.", "The product n³r reaches 230 pm/V, for about the same light and field as r.", "The ratio of n³r to the clamped permittivity along the field reaches 14.4 pm/V, for about the same light and field as r.", "The remaining notes are on the crystal's structure and ground state.", "In r²SCAN+rVV10, a gap as narrow as this crystal's is often half the real one, or less."]}, "run_times": {"this_property": ["r²SCAN DFPT Raman tensors and χ⁽²⁾ with their ground state (8 atoms, 4×4×4 k-mesh, 8×8×8 k-mesh for the density and further k-points of its own for the field's response): 22 min on 16 vCPUs (AMD EPYC).", "r²SCAN+rVV10 finite-difference Γ-point phonons with their ground state (8 atoms, 200 k-points): 88 s on 16 vCPUs (AMD EPYC).", "r²SCAN DFPT permittivity and Born charges with their ground state (8 atoms, 200 k-points, further k-points of its own for the field's response): 64 s on 16 vCPUs (AMD EPYC).", "Together these used 6.5 vCPU-hours."]}}